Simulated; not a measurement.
{"formula": "Ag2Mg2AsO6", "space_group": "C2/m", "property": "magnetic moments under pressure", "method": {"name": "r²SCAN, from cells of slightly less and more volume with the shape and atoms relaxed, at 0 K", "program": "dft", "known_error": "In our tests of r²SCAN on three strongly magnetic metals, the net moment's fall with pressure was within 12% of the measured one in two of them, but three times too small in YFe₂, and in 29 crystals whose d ln m/d ln V was 1 or more, another meta-GGA found no magnetic order in half, and typically differed by a factor of two in the rest."}, "notes": ["The remaining notes are on the crystal's structure and ground state.", "Without a U, r²SCAN can turn an insulating oxide or halide with moments into a metal.", "r²SCAN can give a metal moments that are too large, or that the real one lacks, and can choose the wrong order."], "caution": "The crystal's structure or ground state is in some doubt; see the notes after the results.", "structure": {"cell": {"a": 5.161, "b": 8.991, "c": 5.766, "beta": 93.48}, "sites": [["Ag", "4g", 0, 0.1577, 0], ["Mg", "4h", 0, 0.3367, 0.5], ["As", "2c", 0, 0, 0.5], ["O", "4i", 0.2788, 0, 0.3274], ["O", "8j", 0.1612, 0.1525, 0.6767]], "relaxed_in": "r²SCAN", "starting_structure": "a calculated one from the Alexandria database"}, "values": {"log_moment_slope_with_log_volume": -4.2, "hydrostatic_bulk_modulus_GPa": 68.7}, "ground_state": {"method": "r²SCAN", "program": "dft", "energy_above_hull_meV_per_atom": 88, "magnetic_order": "ferromagnetic", "kind_of_order_is_decided_in_this_method": false}, "notes_on_the_results": {"notes": ["With 2% less and more volume (steps of 0.02 in ln V), and the shape and atoms relaxed, in the same magnetic order, the pressure changes by +1.47 and −1.27 GPa, which is a bulk modulus of 68.7 GPa. Each 1% of volume changes a by 0.19%, b by 0.24% and c by 0.48%, and the angles too.", "The integral of the spin density's size, which is 0.08 μB per atom, changes by +7.78% when squeezed and by −9.01% when stretched, so d ln m/d ln V is −4.20. The net moment changes by +0.062 and −0.073 μB per formula unit.", "The remaining notes are on the crystal's structure and ground state.", "The magnetic order is undecided, since a rougher run with opposed spins, which are slight within the atomic spheres, ended near or below parallel spins and wasn't followed up.", "The ground state's Fermi level lies about 0.5 eV below a gap of about 1.9 eV, with 1 hole between them for every 11 atoms."]}, "run_times": {"this_property": ["r²SCAN relaxation in a fixed cell, 9 runs (11 atoms, 720 k-points, spin-polarised): from 31 s (2 steps) to 1.9 min (4 steps) on 16 vCPUs (Intel Xeon), summing to 9.0 min."]}}